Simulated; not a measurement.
{"formula": "Ni8GeSi2", "space_group": "Immm", "property": "orbital make-up of the electronic states", "method": {"name": "r²SCAN, with Löwdin's projections of the states", "program": "our DFT code", "known_error": "In our tests on 61 crystals, our DFT code and VASP agreed within 0.05 eV on a centre and 1 point on a share nine times in ten, but another choice of orbitals often changes a share by 10 to 60% of itself, and typically moves a centre by 0.1 eV, or by 0.3 for an early metal's d and 0.7 for a metal's p."}, "notes": ["Our DFT code projects the states on free atoms' orbitals, made orthogonal by Löwdin's method, and our own script averages over energy, so counts and shares are approximate.", "A shell's centre is the mean energy of the middle 80% of its filled states, over all its element's atoms, and its marks are the means around their 10% and 90% points. Its count includes its share of the bonds, so a formally empty shell has one too.", "Energies are from the Fermi level, and states are counted down to −12 eV, or −17 for Ge 4s, Ge 4p and Si 3p. A shell may have gaps between its marks, so its centre is a mean and needn't be a level. Weight in a distant band can pull a mark far out, and the centre too.", "Densities of states are of both spins, and are converged to about 5%, except beside narrow peaks and in dips. Those at the Fermi level are averaged over about 0.1 eV, so beside a steep edge they take in its tail.", "The rest of the states lies in shells that aren't named, such as most elements' outer s, or in no orbital, as between the atoms. Most metals' empty p shells aren't projected on, so their neighbours' counts and shares take in part of that weight."], "values": {"filled_shells": {"Ni 3d": {"electrons_per_atom": 8.9, "centre_eV": -2.11, "lower_mark_eV": -4.2, "upper_mark_eV": -0.7}, "Ge 4s": {"electrons_per_atom": 1.5, "centre_eV": -10.12, "lower_mark_eV": -11.9, "upper_mark_eV": -5.0}, "Ge 4p": {"electrons_per_atom": 3.2, "centre_eV": -4.87, "lower_mark_eV": -7.3, "upper_mark_eV": -2.2}, "Si 3p": {"electrons_per_atom": 3.2, "centre_eV": -4.82, "lower_mark_eV": -7.0, "upper_mark_eV": -1.8}}, "states_at_the_fermi_level_per_eV_per_atom": 0.42, "mean_states_per_eV_per_atom_in_ranges_from_the_fermi_level": {"−1.5 to 0 eV": 1.65, "−0.3 to 0 eV": 0.6, "0 to 0.3 eV": 0.4, "0 to 1.5 eV": 0.39}, "shares_at_the_fermi_level_percent": {"Ni 3d": 77, "Si 3p": 8, "Ge 4p": 6, "Ge 4s": 1, "the rest": 9}, "states_at_the_fermi_level_per_eV_per_atom_of_its_element": {"Ni 3d": 0.45, "Ge 4s": 0.037, "Ge 4p": 0.26, "Si 3p": 0.18}}, "structure": {"cell": {"a": 3.634, "b": 6.264, "c": 10.668}, "sites": [["Ni", "4g", 0, 0.3023, 0], ["Ni", "4i", 0, 0, 0.1504], ["Ni", "8l", 0, 0.2241, 0.3369], ["Ge", "2b", 0, 0.5, 0.5], ["Si", "4j", 0.5, 0, 0.3145]], "relaxed_in": "r²SCAN", "starting_structure": "a calculated one from the Alexandria database"}, "ground_state": {"method": "r²SCAN", "program": "our DFT code", "energy_above_hull_meV_per_atom": 32, "magnetic_order": "none"}, "notes_on_the_results": {"notes": ["Within 1.5 eV of the Fermi level the density of states, per eV and atom and averaged over about 0.1 eV, is highest (2.58) at −1.10 eV. Within 1.5 eV of the Fermi level it is lowest (0.30) at the upper end of that range."]}, "run_times": {"this_property": ["Our DFT code, r²SCAN single point with density of states (11 atoms, 10×10×10 k-mesh, 19×19×19 k-mesh for the density of states): 67 s on 16 vCPUs (AMD EPYC)."]}}